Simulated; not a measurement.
{"formula": "SrAs2", "space_group": "P2_1/m", "property": "Bader charges", "method": {"name": "r²SCAN+rVV10, with Bader's analysis of the density", "program": "our DFT code", "known_error": "In our tests on over 100 crystals, our DFT code's and VASP's mean charges of an element differed by 0.01 e in the median, and by about 0.3 e at most, in perchlorates, where our DFT code's match a calculation with all the electrons."}, "notes": ["Sites are numbered by element in the order of the structure's list, and are given only where an element's atoms differ by 0.05 e or more.", "A Bader charge is not an oxidation state: in a salt it's usually smaller, and in an alloy it also counts how the atoms share the space.", "Our own script averages the atoms' charges, and gives any maximum of the density on a bond between two like atoms of a non-metal or metalloid to those atoms.", "Electrons between the atoms, as in an electride, count as an atom's unless the density has a maximum there."], "caution": "The crystal's structure or ground state is in some doubt; see the notes after the results.", "values": {"mean_charges_e": {"Sr": 1.39, "As": -0.7}, "charges_of_unlike_sites_e": {"As1": -0.77, "As2": -0.62}, "mean_basin_volumes_Å3": {"Sr": 19.0, "As": 28.7}}, "structure": {"cell": {"a": 4.618, "b": 3.849, "c": 8.712, "beta": 98.99}, "sites": [["Sr", "2e", 0.0999, 0.25, 0.2227], ["As", "2e", 0.4412, 0.25, 0.9057], ["As", "2e", 0.6645, 0.25, 0.4794]], "relaxed_in": "r²SCAN+rVV10", "starting_structure": "a calculated one, made by putting other elements into a structure from the Materials Project or the Crystallography Open Database and relaxing it with the learned potential PET-OMat"}, "ground_state": {"method": "r²SCAN+rVV10", "program": "our DFT code", "energy_above_hull_meV_per_atom": 23, "magnetic_order": "none"}, "notes_on_the_results": {"notes": ["The remaining notes are on the crystal's structure and ground state.", "The ground state's bands, in r²SCAN+rVV10, touch or overlap only slightly, and that functional can close a real gap."]}, "run_times": {"this_property": ["Our DFT code, r²SCAN+rVV10 single point with Bader charges (6 atoms, 616 k-points): 10 s on 16 vCPUs (AMD EPYC)."]}}